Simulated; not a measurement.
{"material": "amorphous SiO₂/largely crystalline HfO₂ with an oxide layer of 75% Dy and 25% Tl", "family": "dipole layers between amorphous silica and largely crystalline hafnia", "design": {"dopant": "Tl", "codopant": "Dy", "share": 75}, "added_cations_1e14_per_cm2": {"Dy": 5.44, "Tl": 1.81}, "method": "Learned potentials made this structure. NEP89 quenched the two films, and PET-MAD relaxed them, and then, with every mass set to 25 u, melted the middle of the stack at 5000 K, held it at 3200 K for 4.5 ps, cooled it to 1400 K in 9 ps and then to 100 K, and relaxed it. r²SCAN in our DFT code at 500 eV (PAW, Γ point, dipole correction) then relaxed it for up to 12 steps, towards 0.12 eV/Å. Atoms tagged 0 stayed where the potentials put them, and those tagged 2 moved as one body. The undoped stacks' and crystalline oxides' values were calculated beforehand in our DFT code, with the same PAW files. A threshold shift is the vacuum step of a blank, which is the same stack with a layer of HfO₂, less this stack's. The learned potential is poor for open 4f shells, so it melted Y in place of Dy, and only the DFT relaxation tells the two apart. There Dy is trivalent, with its 4f electrons held in the core, so their levels are left out of the gap.", "check_against_measurements": "This method missed its check: for six elements, differences between mean shifts were 0.32 V off, where 0.25 was allowed and predicting no change gives 0.44. That supports a large change's direction, and not its size. The other quantities are unchecked. Measured with Dy alone, in other stacks: about −0.25 V from a 1 nm cap, of which an unknown share reached the interface (Van Elshocht et al., Journal of Vacuum Science and Technology B 27, 209, 2009). No measured shift was compared for Tl.", "limits": "There is no silicon channel, gate metal or fixed charge, and the layer was put at the interface by hand. The potentials have no explicit long-range electrostatics. PET-MAD's energies favour large dipoles more than r²SCAN's do, so it probably exaggerates differences between layers. The slab's free faces can set its gap. The melt's height is fixed by an assumed volume for each oxide, which the added thickness mostly repeats.", "note": "This is one small glass. Its step scatters from glass to glass by 0.6 to 1.2 V, depending on the layer, so only the mean of many is a prediction. A state's shares are as our DFT code divides it among the atoms, and another division would give other shares.", "caution": "Some of these results are doubtful; see the notes after them.", "zero_of_the_shifts": "The blank only adds HfO₂ to HfO₂, which should shift nothing, yet its vacuum step lies 0.26 ± 0.05 V from that of the stack with no layer, for an unknown cause. So the zero of these shifts is unsure by about that much, and those from the blank were mostly more negative than the measured ones.", "threshold_shift_of_all_cells_V": {"mean": -0.504, "standard_error": 0.078, "cells": 124, "mean_from_the_stack_with_no_layer": -0.222}, "r2SCAN": {"vacuum_step_hafnia_less_silica_eV": -2.196, "slab_gap_eV": 3.371, "highest_filled_state_shares": {"O": 0.65, "Si": 0.01, "Hf": 0.02, "Dy": 0.01, "Tl": 0.3}, "lowest_empty_state_shares": {"O": 0.39, "Si": 0.0, "Hf": 0.61, "Dy": 0.0, "Tl": 0.0}, "threshold_shift_V": 0.356, "largest_force_left_eV_per_angstrom": 0.116, "dopants": {"Dy": {"effective_coordination_number": 4.67, "oxygen_bond_angstrom": 2.237, "share_of_its_oxygens_on_Si": 0.74, "share_of_its_oxygens_on_Hf": 0.3}, "Tl": {"effective_coordination_number": 6.05, "oxygen_bond_angstrom": 2.784, "share_of_its_oxygens_on_Si": 0.5, "share_of_its_oxygens_on_Hf": 0.71}}, "Si_O_Si_bridges": 38, "oxygens_on_one_Si": 20, "O_O_bonds": 0}, "structure_from_the_learned_potentials": {"cell_angstrom": [10.5, 10.5, 29.0], "elements": "O Si O Si O O Si Si O Si O Si O O O O Si O O O O Si Si O O O Si O O O O O Si O O O O Si O O O O Si O O Si Si Si O O O Si O O Si O O O O O O Si Si O O O O O Si Si Si Si O Hf O O Hf O O O Hf Hf O O O Hf O Hf O Hf O O Hf O O O O Hf O O O O O Hf Hf O O Hf Hf O O Hf Hf O Hf O O Hf O O O O O O O O Hf O Hf O Hf O O O O O O Hf O O O Hf Hf Hf O Dy O Dy O O O Dy O O Dy Dy Tl O O Dy O Tl", "tags": "001110000111110001010111100110010101011101101011111100110110000000000011112222222112121111212222121111112121222222222121111222211122121211112111111111111111111111", "positions_angstrom": [[10.264, 2.8, 5.353], [2.263, 7.018, 6.897], [4.84, 4.963, 11.714], [7.203, 0.215, 12.192], [3.954, 7.94, 10.754], [3.798, 2.827, 8.142], [10.419, 5.594, 7.393], [8.931, 3.667, 5.862], [3.517, 6.931, 5.894], [0.317, 5.422, 14.928], [5.739, 2.026, 9.737], [4.089, 2.291, 9.618], [7.474, 4.701, 12.021], [6.873, 1.651, 12.887], [2.628, 7.058, 8.478], [5.298, 7.05, 7.718], [6.586, 6.3, 8.31], [0.234, 10.338, 13.496], [7.691, 7.498, 8.375], [9.153, 6.458, 10.547], [1.378, 5.684, 6.714], [1.599, 9.942, 14.302], [7.956, 1.884, 16.386], [9.255, 2.488, 9.877], [0.474, 0.395, 10.622], [4.754, 1.205, 6.201], [3.985, 2.627, 6.538], [6.02, 10.209, 11.053], [4.577, 1.121, 14.057], [5.816, 10.239, 8.171], [1.142, 0.468, 5.983], [8.23, 0.952, 17.778], [9.658, 3.0, 8.423], [6.536, 1.505, 15.614], [2.437, 2.69, 5.989], [1.987, 0.889, 15.019], [10.167, 6.987, 8.169], [6.297, 5.647, 11.428], [3.254, 3.22, 10.604], [7.271, 9.498, 13.22], [7.506, 3.908, 5.075], [1.39, 8.288, 10.454], [5.453, 0.389, 9.652], [3.308, 9.922, 7.293], [10.176, 2.431, 12.146], [5.055, 7.336, 6.131], [0.498, 9.482, 9.816], [9.068, 7.439, 9.29], [6.366, 5.723, 9.794], [8.503, 0.463, 11.308], [9.469, 8.959, 9.685], [3.303, 4.572, 11.513], [1.452, 8.335, 6.389], [1.031, 9.946, 8.39], [2.648, 7.284, 10.107], [3.818, 0.659, 9.792], [5.306, 8.948, 5.907], [2.42, 5.776, 10.815], [6.281, 7.03, 12.249], [5.923, 6.235, 5.265], [10.247, 4.506, 8.575], [1.723, 9.815, 6.968], [6.281, 4.722, 5.837], [6.855, 5.044, 7.326], [4.933, 3.802, 5.909], [8.547, 2.899, 7.244], [9.44, 5.187, 6.172], [0.447, 2.175, 7.838], [0.943, 2.064, 6.268], [4.836, 10.209, 6.866], [5.89, 2.022, 14.129], [9.775, 1.38, 11.02], [3.71, 3.515, 16.438], [4.03, 9.298, 18.483], [0.471, 6.587, 23.861], [0.466, 9.028, 23.923], [9.22, 2.64, 23.5], [2.217, 6.636, 21.902], [3.966, 6.586, 23.86], [2.218, 1.388, 21.918], [2.217, 7.882, 23.492], [3.77, 4.607, 14.655], [2.711, 0.422, 18.092], [9.217, 9.361, 22.11], [0.163, 4.388, 16.232], [5.72, 2.64, 23.5], [3.998, 0.16, 20.297], [3.728, 4.191, 18.338], [5.687, 5.07, 18.352], [2.196, 6.914, 19.714], [5.714, 6.64, 21.902], [4.203, 2.624, 19.494], [0.47, 5.223, 22.384], [2.218, 4.106, 22.103], [7.469, 9.029, 23.925], [0.468, 3.785, 23.919], [7.458, 0.206, 20.271], [9.218, 7.884, 23.493], [9.548, 3.207, 18.98], [3.949, 7.93, 20.075], [5.835, 8.086, 18.406], [1.848, 3.1, 18.734], [4.204, 9.348, 16.431], [9.406, 6.967, 19.859], [3.968, 10.475, 22.401], [5.61, 0.287, 18.157], [9.221, 6.636, 21.906], [0.431, 4.489, 18.212], [7.469, 10.476, 22.403], [5.72, 4.111, 22.105], [7.469, 1.343, 23.878], [2.218, 2.638, 23.501], [0.468, 10.475, 22.401], [9.222, 4.106, 22.101], [7.471, 5.223, 22.382], [0.471, 1.341, 23.877], [3.966, 9.027, 23.921], [9.032, 1.454, 19.741], [3.969, 1.341, 23.876], [4.489, 6.392, 14.814], [3.892, 5.396, 20.19], [2.767, 4.143, 12.979], [0.421, 0.74, 20.126], [5.719, 9.365, 22.113], [7.472, 3.785, 23.915], [5.719, 1.392, 21.918], [5.717, 7.883, 23.492], [2.501, 8.066, 17.975], [7.306, 9.455, 17.881], [2.226, 5.555, 18.112], [3.968, 5.222, 22.384], [2.217, 9.361, 22.11], [7.456, 5.764, 20.232], [9.219, 1.387, 21.92], [0.569, 8.04, 19.896], [7.466, 6.588, 23.856], [1.93, 5.754, 15.036], [2.341, 1.445, 19.729], [0.526, 5.459, 20.182], [7.212, 2.778, 19.787], [3.967, 3.784, 23.917], [7.67, 4.348, 18.594], [5.745, 1.372, 19.84], [5.544, 6.615, 19.778], [9.172, 1.634, 15.395], [3.957, 0.963, 16.107], [7.704, 3.41, 16.868], [4.895, 8.608, 12.516], [8.034, 9.006, 16.188], [5.535, 3.598, 14.262], [9.871, 6.723, 14.777], [9.515, 4.632, 11.629], [9.205, 5.717, 18.254], [0.989, 8.877, 15.407], [9.241, 8.796, 14.463], [0.299, 2.206, 14.207], [7.13, 5.721, 14.666], [10.443, 4.447, 13.669], [2.906, 9.105, 13.753], [2.902, 7.71, 15.71], [8.456, 8.483, 19.109], [0.373, 9.635, 17.714]]}, "structure_after_r2SCAN": {"cell_angstrom": [10.5, 10.5, 29.0], "elements": "O Si O Si O O Si Si O Si O Si O O O O Si O O O O Si Si O O O Si O O O O O Si O O O O Si O O O O Si O O Si Si Si O O O Si O O Si O O O O O O Si Si O O O O O Si Si Si Si O Hf O O Hf O O O Hf Hf O O O Hf O Hf O Hf O O Hf O O O O Hf O O O O O Hf Hf O O Hf Hf O O Hf Hf O Hf O O Hf O O O O O O O O Hf O Hf O Hf O O O O O O Hf O O O Hf Hf Hf O Dy O Dy O O O Dy O O Dy Dy Tl O O Dy O Tl", "tags": "001110000111110001010111100110010101011101101011111100110110000000000011112222222112121111212222121111112121222222222121111222211122121211112111111111111111111111", "positions_angstrom": [[10.264, 2.8, 5.353], [2.263, 7.018, 6.897], [4.654, 5.194, 11.787], [7.064, 0.306, 12.134], [3.843, 7.917, 10.833], [3.798, 2.827, 8.142], [10.419, 5.594, 7.393], [8.931, 3.667, 5.862], [3.517, 6.931, 5.894], [0.157, 5.745, 14.67], [5.741, 2.025, 9.719], [4.101, 2.304, 9.61], [7.311, 4.731, 12.009], [6.717, 1.799, 12.702], [2.628, 7.058, 8.478], [5.298, 7.05, 7.718], [6.586, 6.3, 8.31], [-0.002, 10.664, 13.418], [7.691, 7.498, 8.375], [9.074, 6.507, 10.513], [1.378, 5.684, 6.714], [1.377, 10.26, 14.181], [7.706, 2.294, 16.184], [9.201, 2.475, 9.856], [0.427, 0.428, 10.618], [4.754, 1.205, 6.201], [3.985, 2.627, 6.538], [5.972, 10.202, 11.009], [4.426, 1.249, 13.849], [5.816, 10.239, 8.171], [1.142, 0.468, 5.983], [7.935, 1.389, 17.587], [9.658, 3.0, 8.423], [6.345, 1.779, 15.409], [2.437, 2.69, 5.989], [1.814, 1.198, 14.881], [10.167, 6.987, 8.169], [6.182, 5.73, 11.408], [3.309, 3.258, 10.606], [7.092, 9.665, 13.249], [7.506, 3.908, 5.075], [1.312, 8.299, 10.442], [5.424, 0.393, 9.63], [3.308, 9.922, 7.293], [10.119, 2.537, 12.092], [5.055, 7.336, 6.131], [0.461, 9.519, 9.804], [9.063, 7.482, 9.26], [6.267, 5.714, 9.779], [8.448, 0.492, 11.353], [9.431, 9.008, 9.65], [3.175, 4.631, 11.447], [1.452, 8.335, 6.389], [1.031, 9.946, 8.39], [2.571, 7.3, 10.097], [3.796, 0.684, 9.774], [5.306, 8.948, 5.907], [2.276, 5.772, 10.711], [6.302, 7.137, 12.17], [5.923, 6.235, 5.265], [10.247, 4.506, 8.575], [1.723, 9.815, 6.968], [6.281, 4.722, 5.837], [6.855, 5.044, 7.326], [4.933, 3.802, 5.909], [8.547, 2.899, 7.244], [9.44, 5.187, 6.172], [0.447, 2.175, 7.838], [0.943, 2.064, 6.268], [4.836, 10.209, 6.866], [5.697, 2.209, 13.895], [9.726, 1.397, 11.046], [3.492, 4.056, 16.188], [3.715, 9.753, 18.283], [0.13, 7.103, 23.619], [0.125, 9.544, 23.681], [8.88, 3.156, 23.258], [1.876, 7.152, 21.661], [3.626, 7.102, 23.618], [1.877, 1.904, 21.677], [1.876, 8.398, 23.25], [3.671, 5.013, 14.364], [2.414, 0.888, 17.853], [8.876, 9.877, 21.868], [-0.038, 4.75, 15.994], [5.379, 3.156, 23.258], [3.676, 0.652, 20.067], [3.398, 4.669, 18.085], [5.359, 5.558, 18.108], [1.865, 7.392, 19.477], [5.374, 7.156, 21.66], [3.878, 3.106, 19.239], [0.129, 5.739, 22.143], [1.877, 4.622, 21.861], [7.128, 9.545, 23.683], [0.128, 4.301, 23.677], [7.115, 0.703, 20.042], [8.877, 8.4, 23.251], [9.223, 3.679, 18.735], [3.625, 8.403, 19.88], [5.515, 8.557, 18.208], [1.533, 3.577, 18.476], [3.956, 9.717, 16.243], [9.067, 7.429, 19.608], [3.627, 10.991, 22.159], [5.283, 0.775, 17.913], [8.88, 7.152, 21.664], [0.114, 4.955, 17.972], [7.128, 10.992, 22.161], [5.379, 4.627, 21.864], [7.128, 1.859, 23.636], [1.878, 3.154, 23.259], [0.127, 10.991, 22.16], [8.881, 4.622, 21.859], [7.131, 5.739, 22.14], [0.131, 1.857, 23.635], [3.625, 9.543, 23.679], [8.711, 1.938, 19.509], [3.628, 1.857, 23.634], [4.261, 6.912, 14.361], [3.554, 5.875, 19.947], [2.57, 4.227, 12.898], [0.102, 1.232, 19.9], [5.378, 9.881, 21.871], [7.131, 4.301, 23.674], [5.378, 1.908, 21.677], [5.376, 8.399, 23.25], [2.186, 8.548, 17.782], [6.994, 9.908, 17.67], [1.907, 6.047, 17.844], [3.627, 5.738, 22.142], [1.876, 9.877, 21.868], [7.127, 6.224, 19.994], [8.878, 1.903, 21.678], [0.223, 8.501, 19.635], [7.126, 7.104, 23.614], [1.761, 6.092, 14.75], [2.025, 1.921, 19.463], [0.202, 5.929, 19.939], [6.884, 3.266, 19.54], [3.627, 4.3, 23.675], [7.334, 4.815, 18.335], [5.417, 1.864, 19.597], [5.217, 7.085, 19.544], [8.982, 2.108, 15.266], [3.798, 1.323, 15.894], [7.356, 3.813, 16.646], [4.746, 8.538, 12.646], [7.855, 9.371, 16.077], [5.288, 3.768, 14.064], [9.681, 7.024, 14.584], [9.331, 4.635, 11.452], [8.876, 6.178, 17.989], [0.748, 9.214, 15.307], [9.051, 9.099, 14.333], [0.194, 2.573, 14.146], [7.119, 5.946, 14.477], [10.271, 4.744, 13.443], [2.635, 9.368, 13.649], [2.632, 8.055, 15.548], [8.089, 8.955, 18.956], [0.055, 10.151, 17.486]]}, "notes_on_the_results": {"known_limit": "Where our DFT code holds a lanthanide's 4f shell in the core, it uses pslibrary's PAW files with an added f projector. That projector was set by agreement with VASP, so a repeat in VASP isn't wholly independent. "}, "run_times": ["melt and quench of 2 cells with the learned potential PET-MAD, 64 runs (162 atoms): 2,609 to 7,715 s each on 4 vCPUs (AMD EPYC, Intel Xeon).", "r²SCAN relaxation in our DFT code, 124 runs (162 atoms): 99 to 851 s each on 16 vCPUs (AMD EPYC, Intel Xeon).", "HSE06 single point in our DFT code, 4 runs (162 atoms): 441 to 795 s each on 16 vCPUs (AMD EPYC, Intel Xeon)."]}